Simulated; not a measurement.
{"formula": "TlMnScF6", "space_group": "P312", "property": "effective masses", "method": {"name": "r²SCAN+U without spin–orbit coupling or phonons, as the bare bands' conductivity masses, averaged over each edge's carriers at 300 K", "program": "The DFT code and BoltzTraP2 26.3.1"}, "notes": ["A carrier's mass is the harmonic mean over directions.", "The distance to the next band is the least at one k-point, among the states within 0.1 eV of the edge.", "A density-of-states mass is that of one band with both spins which would hold as many carriers.", "Spin–orbit coupling on its heavy atoms can change the masses markedly.", "The moments are held in their order, which a real crystal may have lost at 300 K. Another order, even of nearly the same energy, can halve or double a heavy mass.", "These masses can depend strongly on the U, and with the same U two codes differed by a quarter in one of our tests. Real carriers in such a crystal may hop as small polarons, which are left out.", "Coordinates of k are in the reciprocal axes of the conventional cell.", "The remaining notes are on the crystal's structure and ground state.", "In our tests on five chlorides and bromides, the gap in r²SCAN with a U was up to 1.5 eV too narrow. We have tested no fluoride, whose gap may be several eV too narrow.", "With spin–orbit coupling a gap in r²SCAN+U is usually too narrow, so it needn't be nearer the real one than the gap without.", "r²SCAN+U can choose the wrong magnetic order, or give one to a crystal that really has none."], "caution": "Some of these results are doubtful; see the notes after them.", "values": {"electron_mass_mₑ": 0.71, "electron_masses_by_direction_mₑ": {"in the ab plane": 0.73, "along c": 0.67}, "electron_density_of_states_mass_mₑ": 0.44, "effective_density_of_conduction_states_at_300_K_per_cm3": 7.2e+18, "conduction_bottom_at": "A", "distance_to_the_next_conduction_band_of_its_spin_eV": 0.45, "distance_to_the_conduction_bottom_of_the_other_spin_eV": 0.29, "hole_mass_mₑ": 7.1, "hole_masses_by_direction_mₑ": {"in the ab plane": 8.5, "along c": 5.3}, "hole_density_of_states_mass_mₑ": 5.3, "effective_density_of_valence_states_at_300_K_per_cm3": 3.1e+20, "valence_top_at": "near k = (0.66, −0.33, 0.27)", "distance_to_the_next_valence_band_of_its_spin_eV": 0.0, "distance_to_the_valence_top_of_the_other_spin_eV": 1.27}, "structure": {"cell": {"a": 5.632, "c": 5.809}, "sites": [["Tl", "1a", 0, 0, 0], ["Mn", "1d", "1/3", "2/3", 0.5], ["Sc", "1f", "2/3", "1/3", 0.5], ["F", "6l", 0.3912, 0.0133, 0.6918]], "relaxed_in": "r²SCAN+U (U = 1.7 eV on Mn)", "starting_structure": "a calculated one from the Alexandria database"}, "ground_state": {"method": "r²SCAN+U", "program": "dft", "energy_above_hull_meV_per_atom": 46, "magnetic_order": "ferromagnetic", "kind_of_order_is_decided_in_this_method": false}, "notes_on_the_results": {"notes": ["The remaining notes are on the crystal's structure and ground state.", "The magnetic order is undecided, since the lowest states are too close to rank with confidence.", "The gap depends on the order: in r²SCAN+U and on the same k-points, another state, with opposed spins and no net moment, has a gap that is 0.19 eV wider."], "on_the_method": {"known_error": "We have no test on magnets or on bands as narrow as its holes', whose masses depend strongly on the functional and the U, and whose real carriers often hop as small polarons."}}, "run_times": {"this_property": ["r²SCAN+U single point with band energies, 5 runs (9 atoms, 392 k-points, spin-polarised): from 13 s (bands at 55 k-points) to 58 s (bands at 320 k-points) on 16 vCPUs (Intel Xeon), summing to 2.5 min.", "r²SCAN+U single point with band energies (9 atoms, 392 k-points, bands at 1 k-point, spin-polarised): 19 s on 4 vCPUs (AMD EPYC).", "BoltzTraP2, band interpolation and Boltzmann transport (9 atoms, 4 bands, 197 irreducible k-points): 5 s on 4 vCPUs (AMD EPYC).", "Together these used 42 vCPU-minutes."]}}